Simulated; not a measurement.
{"film": "Mo", "face": "Mo(110)", "precursor": "MoHCp(CO)3", "co_reactants": ["H2"], "abbreviations": {"CpH": "cyclopentadiene, C5H6", "Cp": "cyclopentadienyl, C5H5"}, "about": "A calculated cycle of thermal atomic layer deposition (ALD), in growth on one face of the film itself, so it says nothing of nucleation on another material. Its values are calculated, and use a measurement only where they say so. The precursor and the process may never have been tried, and volatility wasn't calculated. * marks an adsorbed species, (g) a gas and (s) a solid. Formulas show which atoms are joined, and no multiple bonds.", "caveat": "In rev-vdW-DF2's tests of this slab with Cl, CO and an adatom, a finer k-mesh than the energies' moved an energy of adsorption by up to 0.03 eV (1.5%), a wider cell (where the site was the same) by 0.02 eV (0.8%), and more held layers by 0.02 eV (0.9%), where the percentages are of those energies' mean size. ", "series": ["Thermal ALD on Mo(110) with H2, in which the metal's precursor changes", "Thermal ALD on Mo(110) from MoHCp(CO)3, in which the co-reactant changes", "Thermal ALD from MoHCp(CO)3 and H2, in which the film or its face changes"], "conditions": "MoHCp(CO)3 at 10 Pa for 2 s, then H2 at 100 Pa for 10 s, each followed by 5 s in vacuum.", "method": {"slab": "The slab was cut from the crystal at rev-vdW-DF2's lattice (a = 3.149 Å), and is 6.7 Å thick, with its lowest 50% of atoms held.", "dft": "Plane-wave PAW DFT in our DFT code. Each adsorbed fragment and each step was calculated alone on a slab about 11 to 14 Å wide. Learned potentials proposed poses and paths, and rev-vdW-DF2 gave the structures and the adsorbates' harmonic vibrations. r²SCAN+rVV10, optB88-vdW and RPBE are single points on those. optB88-vdW is close kin to rev-vdW-DF2, so their agreement shows little. RPBE has no dispersion, and can leave a molecule unbound on those structures, which acts as a false barrier to its landing, so its kinetics means little for bulky precursors.", "network": "The steps were listed by rule: the loss of each ligand, the scissions of small fragments, chosen transfers of H and of ligands, and the ways to volatile products. A step outside that list may be faster. A metal complex or silane that any of our cycles doses is taken only in the pose in which it lands, even where a step makes it on the face. Some have a form that is lower by 0.2 to about 2 eV, so such a step can be far too slow. A larger ligand breaks down only by the one or two routes that a rough search with the learned potential PET-MAD found easiest, and takes H in one order. That choice matters: for one Ru precursor, adding other cycles' carbon fragments cut the growth 7 to 600 times, and the precursor's own deposition thousands of times.", "rates": "Harmonic transition-state theory, on the adsorbates' own modes less a saddle's lowest, with those under 50 cm⁻¹ raised to that, and ideal gases with their full entropy. There's no tunnelling, and equivalent paths count once. Diffusion and a molecule's landing in its adsorbed state are assumed to have no barrier. An atom joins or leaves a solid, with no barrier, as a bare adatom. On a flat face a lone one usually lies well above the solid, so the last ligand may leave more easily at a real step or island. A metal atom can also do so with one of the face's O, as at a kink, and in a further run with one halogen. Either can give etching, which may or may not be real. Where DFT's layers of a compound film's own elements, or of Al or Zn, gather into islands, atoms also pass straight between those and the solids, which can speed etching as well as growth, though a step's values are a lone adatom's. Other atoms first have to leave theirs.", "simulation": "Our own mean-field rate equations, with 15 sites a nm² and nothing fitted to measurements, ran from the clean face for up to 100 cycles. Residues can go on building up for thousands, so even a growth that isn't marked as still changing may later fall, or stop. By-products never return, one with a metal, Si or B but no C or H leaves no faster than its vapour pressure in that functional allows (where it isn't also a reactant, and the calculated solids and 100 Pa of O2 can make it up; RPBE's is often many powers of ten above the others', and can give false etching), and the face keeps its structure. In a cycle, residues stay on top and block the face, and a solid that their chemical potentials favour is only noted. The precursor was also run by itself, on the steps that all its cycles on this face share, and once more with its metal's carbides, nitrides, oxides and phosphides free to grow and one atomic layer of the film within reach. Any carbon of its own can also become graphite, with no barrier, in a third such run, and in no other. In those three its own O, and its N except on a nitride, are crowded as its other fragments are. No other solid has a surface of its own, so the model can miss the growth of an oxide that ends a real window. The cycles ended sooner only where they repeated exactly, or were very slow to integrate. Any others are marked as still changing if their deposit varied by over 5% plus 0.005 atoms a nm² in the last 30, unless they swing. A swing's mean can depend on the time steps. Bare foreign adatoms that are under 1e-20 a site name no solid, unless the face also holds islands of them, or bare carbon chains.", "crowding": "A fragment's binding weakens as in DFT's layers of it, or of one with the same two or more atoms other than H, and steeply beyond the densest, which a small cell can make too sharp for a large ligand. Any other, and NH3, is raised by the layer's spreading pressure times its van der Waals footprint, and if it's volatile by at most its binding. Any attraction in DFT's layers is left out, unless single atoms gather into islands. A gas with a calculated vapour pressure counts as volatile above 1e-4 Pa, a sharp switch that can itself start or stop the growth. Only this cycle's own layers lend their curves, so another cycle on this face may crowd the same fragment differently. A molecule that may lie on top of the layer takes almost no room, so one that evaporates slowly can pile up past a layer. A metal complex's saddle is raised as its reactants are, and any other by the mean of its two sides. There are no hydrogen bonds between unlike species, so NH3 and H2O are hindered too much. In 5678 of our rev-vdW-DF2 calculations of a fragment or a saddle in a layer of another, made after this rule was chosen, the mean rise was 0.52 eV, and 0.80 eV by this rule, whose mean error was 0.50 eV (77% of the rises' mean size). 40% of those layers were of O, CO, Cl or F, and 75% on pure metals. A full layer can jam, since a step's products need their whole size in it, which can give a false lack of growth. Growth can be very sensitive to those sizes: making one residue 7% smaller cut one cycle's a hundredfold, and giving fragments that differ only in H their own sizes, in place of one, moved some onsets by over 200 K, in several functionals alike. The model also assumes that H crowds only H, that bare metal atoms crowd only each other, that a co-reactant's own O, N, halogen, Si, B, Al or Zn species crowd only each other (but for O beside a halide or oxide precursor), and that all the rest crowd each other. In DFT's layers those groups do crowd each other. The assumption stands in for a real layer's defects and for reactions on top of it, so the groups' amounts can add up to more than a real face holds. One further run has a single group. Where a layer was calculated in two cells, and its lone fragment binds more strongly in the wider one than in the narrower, that gain is left out, as is any smaller repulsion."}, "checks_against_measurements": ["This model missed our pass mark against published processes (70% of each outcome right, and temperatures within 50 K, better than guessing their median and 75% in order). So did an earlier version, whose cases guided its changes. It ran at its own doses, on flat faces, and is fitted to no case, but wasn't built blind to any. Growth counted, self-limited or not, at any temperature that the paper tried, unless one foreign solid stayed favoured. The figures are rev-vdW-DF2's. Its new cases are too few for a pass. Of 6 processes that grew the metal, it grew it in 3, but all of those are just old cases with one more dose. In 6 that grew an oxide or a nitride, it grew no metal, but nothing else either. For 7 precursors, its temperatures of decomposition were a mean 219 K from the published ones (42% of the absolute temperature; +162 K with its sign), or 120 K (23%; +40 K) if their carbon can become graphite, against 85 K for guessing their median. Many of the published ones are only upper bounds, and one is disputed. On the old cases, which are no test of the changes, it grew the metal in 19 of the 24 that did (RPBE in 4, and rev-vdW-DF2 in 2 if every adsorbate crowds every other), and wrongly in 3 of the 11 that didn't. It was off by 78 K (16%; +58 K) in 18 lowest reported temperatures of growth, against 47 K for guessing, and by 267 K (50%; +255 K) in 8 of decomposition, or 126 K (24%; +37 K) with graphite, against 86 K. Temperatures outside 50 to 650 °C count as those ends, and without graphite 9 of the 15 precursors didn't decompose below 650 °C. Most of the processes that grew the metal burn the ligands of Ru, Rh or Ir, and none confirms the model's growth from a chloride, or of a silicide or an aluminide.", "Against the tabulated enthalpies of 26 whole reactions of 12 precursors (halides, carbonyls and RuO₄), for each molecule of precursor, the mean absolute error was 1.57 eV (47% of the mean size) in rev-vdW-DF2, 1.59 (47%) in r²SCAN+rVV10, 1.94 (57%) in optB88-vdW and 1.76 (52%) in RPBE. Every one was too far uphill in every method, so the methods' spread doesn't show this error. VASP repeated three of them in all but RPBE, and was a further 0.05 to 0.36 eV uphill (2% to 13% of the error). In rev-vdW-DF2, 93 differences between them of over 0.3 eV (5.1 on average) were 15% off, and 95% had the right sign. So rev-vdW-DF2 missed our pass mark (0.5 eV and 15%). For 3 that burn two precursors' ligands, the mean absolute error was 5.53 eV (8.9% of the mean size) in rev-vdW-DF2, 4.46 (7.1%) in r²SCAN+rVV10, 5.67 (9.1%) in optB88-vdW and 4.88 (7.8%) in RPBE. So rev-vdW-DF2 missed our pass mark (the same).", "Against 15 barriers of small molecules on Ru, Rh, Ir and NiAl, derived from measurements (three are those of functionals that match molecular beams, one of them RPBE), the mean absolute error was 0.41 eV (46% of the mean size) in rev-vdW-DF2, 0.50 (55%) in r²SCAN+rVV10, 0.35 (39%) in optB88-vdW and 0.16 (18%) in RPBE. On average rev-vdW-DF2 put the 7 from the gas 0.56 eV (77%) too low, the 5 splittings on the surface 0.29 eV (31%) too low and the 3 recombinations 0.28 eV (22%) too high. In rev-vdW-DF2, 29 differences between them of over 0.2 eV (0.87 on average) were 58% off, and 86% had the right sign. So rev-vdW-DF2 missed our pass mark (0.2 eV and 25%, with differences under 50% off and 85% right in sign). RPBE met it. Trends between faces are barely tested. No measured case had a halogen, a precursor or a large ligand, or was on Mo or a silicide.", "Against 9 binding energies of H, O and small molecules on Ru, Rh and Ir, derived from measurements, the mean absolute error was 0.33 eV (29% of the mean size) in rev-vdW-DF2, 0.49 (43%) in r²SCAN+rVV10, 0.33 (29%) in optB88-vdW and 0.29 (25%) in RPBE. In rev-vdW-DF2, all of them were too strong. RPBE's error is mostly that of NH₃ and two alkanes, which it binds too weakly or not at all. In rev-vdW-DF2, 7 differences between them of over 0.2 eV (0.61 on average) were 25% off, and 100% had the right sign. So rev-vdW-DF2 missed our pass mark (0.2 eV and 25%, with differences under 50% off and 85% right in sign). Trends between faces are barely tested. No measured case had a halogen, a precursor or a large ligand, or was on Mo or a compound."], "this_network": {"fragments": 76, "steps": {"with a saddle": 110, "with no saddle on their lowest proposed path": 1, "with an estimated top": 6, "dropped, since a fragment of theirs falls apart by itself": 1}, "layers": 12}, "how_steps_are_given": "Each functional's list is the reaction energy and the barrier (electronic, in eV), and log10 of the rate constant per second at 200, 300 and 400 °C. All are for the bare face, and count from reactants that lie apart, so crowding changes them. A rate is the constant times each reactant's coverage, and a landing's is for one site at its dose's pressure. The bonds and the prefactor are rev-vdW-DF2's, and the prefactor goes with the electronic barrier at 300 °C. The lists of fastest steps rank only scissions, chosen transfers and desorption, and not additions or most other reverse steps, which may be faster.", "cycle": {"simulation": "rev-vdW-DF2's at 625 °C", "outcome": "self-limited growth, with solid MoC favoured", "its last cycle's balance for each Mo atom, to two figures, without traces but with side reactions, which an endless supply of gas can make huge": "MoHCp(CO)3(g) → Mo(s) + 0.07 C2H4(g) + 2.3 C2H2(g) + 3 CO(g) + 0.36 H2(g)", "route": "One closed route along that cycle's net flows, for one unit of Mo. Others run beside it, so its net reaction needn't be the balance. On balance this route takes up no H2.", "net": {"reaction": "MoHCp(CO)3(g) → Mo(s) + 5/2 C2H2(g) + 3 CO(g) + 1/2 H2(g)", "electronic energy, and free energy at 200, 300 and 400 °C with each gas at 1 bar, in eV": {"rev-vdW-DF2": [8.14, 4.09, 3.32, 2.57], "r²SCAN+rVV10": [8.58, 4.53, 3.77, 3.01], "optB88-vdW": [7.92, 3.86, 3.1, 2.34], "RPBE": [7.31, 3.26, 2.5, 1.74]}, "agreement": "The functionals agree on the sign at 300 °C, where they differ by up to 1.27 eV, or 40% of its mean size.", "by_other_methods": {"about": "Enthalpy at 298 K, partly from measurement. The gases and the solid's free atoms are in each method, in Gaussians, with rev-vdW-DF2's vibrations. The atoms condense by their elements' measured enthalpies of sublimation (CRC Handbook, 2000), and a compound forms from its elements in rev-vdW-DF2. It has no spin–orbit coupling, whose lowering of a heavy atom would put deposition further downhill. No rate or simulation uses it. Against the tabulated enthalpies of 12 reductions of gaseous halides and oxides by H₂, the mean absolute error was 0.46 eV (20% of the mean size) in ωB97M-V, 0.55 (23%) in ωB97M(2) and 0.35 (15%) in CCSD(T). So ωB97M-V missed our pass mark (0.5 eV and 15%). On the 26 reactions by which the slabs' methods were checked, the mean absolute error was 0.72 eV (21% of the mean size) in ωB97M-V, 0.85 (25%) in ωB97M(2) and 0.32 (9.4%) in CCSD(T). On the 3 that burn ligands, the mean absolute error was 1.68 eV (2.7% of the mean size) in ωB97M-V, 1.68 (2.7%) in ωB97M(2) and 0.32 (2.1%) in CCSD(T) (on the 1 that gave a value). No scored case had Rh or Ir.", "enthalpy_at_25_°C_eV": {"CCSD(T)": 5.9, "ωB97M-V": 5.77, "ωB97M(2)": 6.43}}}, "doses": [{"dose": "MoHCp(CO)3", "sum": "MoHCp(CO)3(g) → Mo(s) + 3 CO(g) + 3 H2(g) + 5/2 C2*", "steps": [{"step": "MoHCp(CO)3(g) → MoHCp(CO)3*", "rev-vdW-DF2": [-5.47, 0.0, 3.7, 3.7, 3.6], "r²SCAN+rVV10": [-5.98, 0.0, 3.7, 3.7, 3.6], "optB88-vdW": [-5.23, 0.0, 3.7, 3.7, 3.6], "RPBE": [-2.89, 0.0, 3.7, 3.7, 3.6]}, {"step": "MoHCp(CO)3* → MoCp(CO)3* + H*, with no saddle by assumption", "note": "Many starts of MoHCp(CO)3* fell apart as they relaxed on the learned potential PET-MAD, so the simulation lets it split and rejoin with no saddle, beside any path that has one. DFT didn't test that.", "reaction_energy_eV": {"rev-vdW-DF2": -1.09, "r²SCAN+rVV10": -1.2, "optB88-vdW": -1.07, "RPBE": -1.14}}, {"step": "MoCp(CO)3* → MoCp(CO)2* + CO*", "rev-vdW-DF2": [0.14, 0.48, 8.3, 9.2, 9.8], "r²SCAN+rVV10": [0.05, 0.49, 8.3, 9.2, 9.8], "optB88-vdW": [0.1, 0.46, 8.5, 9.4, 10.0], "RPBE": [0.01, 0.44, 8.8, 9.6, 10.2], "bonds_at_the_saddle": "Mo–C 2.69 Å", "log10_prefactor": 13.4}, {"step": "CO* → CO(g)", "times": "3", "rev-vdW-DF2": [1.97, 1.97, -4.7, -1.1, 1.4], "r²SCAN+rVV10": [2.17, 2.17, -6.7, -2.8, -0.1], "optB88-vdW": [1.91, 1.91, -4.0, -0.5, 1.8], "RPBE": [1.45, 1.45, 0.9, 3.5, 5.3], "log10_prefactor": 16.2}, {"step": "MoCp(CO)2* + H* → MoHCp(CO)2*", "rev-vdW-DF2": [0.35, 0.41, 8.5, 9.3, 9.9], "r²SCAN+rVV10": [0.42, 0.51, 7.5, 8.4, 9.1], "optB88-vdW": [0.37, 0.43, 8.3, 9.2, 9.7], "RPBE": [0.36, 0.36, 8.5, 9.3, 9.9], "bonds_at_the_saddle": "Mo–H 2.29 Å", "log10_prefactor": 12.9}, {"step": "MoHCp(CO)2* → MoHCp(CO)* + CO*", "rev-vdW-DF2": [0.32, 0.45, 8.3, 9.2, 9.7], "r²SCAN+rVV10": [0.26, 0.45, 8.3, 9.2, 9.8], "optB88-vdW": [0.24, 0.41, 8.7, 9.5, 10.0], "RPBE": [0.06, 0.41, 8.8, 9.5, 10.1], "bonds_at_the_saddle": "Mo–C 2.60 Å", "log10_prefactor": 13.1}, {"step": "MoHCp(CO)* → MoH(Cp)* + CO*", "note": "Its top isn't a converged saddle, but is held where a learned potential's was. In DFT further bonds parted beyond its top.", "rev-vdW-DF2": [0.61, 0.95, 3.4, 5.2, 6.4], "r²SCAN+rVV10": [0.66, 0.96, 3.2, 5.0, 6.3], "optB88-vdW": [0.7, 0.91, 3.9, 5.6, 6.7], "RPBE": [1.02, 1.02, 3.6, 5.4, 6.6], "log10_prefactor": 13.5}, {"step": "MoH(Cp)* → Mo(Cp)* + H*", "rev-vdW-DF2": [0.06, 0.33, 9.8, 10.4, 10.8], "r²SCAN+rVV10": [0.04, 0.34, 9.7, 10.3, 10.7], "optB88-vdW": [0.07, 0.36, 9.4, 10.1, 10.5], "RPBE": [0.06, 0.35, 9.6, 10.2, 10.6], "bonds_at_the_saddle": "Mo–H 2.90 Å", "log10_prefactor": 13.3}, {"step": "Mo(Cp)* → Mo* + (Cp)*", "rev-vdW-DF2": [-0.03, 0.15, 11.0, 11.3, 11.5], "r²SCAN+rVV10": [-0.05, 0.18, 10.7, 11.1, 11.3], "optB88-vdW": [-0.07, 0.11, 11.4, 11.7, 11.9], "RPBE": [-0.12, 0.11, 11.4, 11.6, 11.8], "bonds_at_the_saddle": "Mo–C 3.27 Å", "log10_prefactor": 12.6}, {"step": "(Cp)* → CHCHCHCHCH*", "rev-vdW-DF2": [-0.53, 0.63, 6.7, 7.8, 8.6], "r²SCAN+rVV10": [-0.61, 0.65, 6.6, 7.7, 8.5], "optB88-vdW": [-0.52, 0.66, 6.4, 7.6, 8.4], "RPBE": [-0.46, 0.69, 6.2, 7.4, 8.2], "bonds_at_the_saddle": "C–C 2.00 Å", "log10_prefactor": 13.4}, {"step": "CHCHCHCHCH* → CHCHCCHCH* + H*", "rev-vdW-DF2": [-0.44, 0.43, 10.5, 11.0, 11.4], "r²SCAN+rVV10": [-0.53, 0.4, 10.7, 11.2, 11.6], "optB88-vdW": [-0.42, 0.48, 9.9, 10.5, 11.0], "RPBE": [-0.38, 0.49, 9.8, 10.5, 10.9], "bonds_at_the_saddle": "C–H 1.54 Å", "log10_prefactor": 14.8}, {"step": "CHCHCCHCH* → CHCHC* + C2H2*", "rev-vdW-DF2": [-0.74, 0.59, 7.0, 8.1, 8.9], "r²SCAN+rVV10": [-0.89, 0.61, 6.8, 7.9, 8.7], "optB88-vdW": [-0.68, 0.65, 6.4, 7.6, 8.4], "RPBE": [-0.75, 0.61, 6.9, 8.0, 8.8], "bonds_at_the_saddle": "C–C 1.98 Å", "log10_prefactor": 13.3}, {"step": "CHCHC* → CHC* + CH*", "rev-vdW-DF2": [-0.91, 0.38, 9.2, 9.9, 10.3], "r²SCAN+rVV10": [-1.03, 0.37, 9.4, 10.0, 10.4], "optB88-vdW": [-0.91, 0.4, 9.0, 9.7, 10.2], "RPBE": [-0.94, 0.39, 9.2, 9.8, 10.3], "bonds_at_the_saddle": "C–C 1.86 Å", "log10_prefactor": 13.2}, {"step": "C2H2* → CHC* + H*", "rev-vdW-DF2": [-0.03, 1.07, 3.5, 5.3, 6.5], "r²SCAN+rVV10": [-0.08, 1.12, 3.0, 4.8, 6.1], "optB88-vdW": [-0.01, 1.1, 3.2, 5.0, 6.3], "RPBE": [0.01, 1.12, 3.0, 4.9, 6.2], "bonds_at_the_saddle": "C–H 1.69 Å", "log10_prefactor": 14.7}, {"step": "CHC* → C2* + H*", "times": "2", "rev-vdW-DF2": [-0.15, 1.0, 3.8, 5.5, 6.6], "r²SCAN+rVV10": [-0.21, 1.02, 3.6, 5.3, 6.5], "optB88-vdW": [-0.14, 1.05, 3.3, 5.1, 6.3], "RPBE": [-0.1, 1.05, 3.3, 5.0, 6.3], "bonds_at_the_saddle": "C–H 1.39 Å", "log10_prefactor": 14.3}, {"step": "CH* → C* + H*", "rev-vdW-DF2": [-0.01, 1.11, 2.3, 4.2, 5.5], "r²SCAN+rVV10": [-0.03, 1.18, 1.5, 3.5, 4.9], "optB88-vdW": [0.04, 1.17, 1.6, 3.6, 5.0], "RPBE": [0.16, 1.24, 0.9, 3.0, 4.5], "bonds_at_the_saddle": "C–H 1.53 Å", "log10_prefactor": 13.9}, {"step": "2 C* → C2*", "times": "1/2", "rev-vdW-DF2": [-0.13, 1.65, -4.3, -1.3, 0.9], "r²SCAN+rVV10": [-0.1, 1.72, -5.0, -1.9, 0.4], "optB88-vdW": [-0.21, 1.57, -3.5, -0.6, 1.4], "RPBE": [-0.35, 1.39, -1.5, 1.1, 2.8], "bonds_at_the_saddle": "C–C 2.06 Å", "log10_prefactor": 13.2}, {"step": "2 H* → H2*, with no saddle by assumption", "times": "3", "note": "Many starts of H2* fell apart as they relaxed on the learned potential PET-MAD, so the simulation lets it split and rejoin with no saddle, beside any path that has one. DFT didn't test that.", "reaction_energy_eV": {"rev-vdW-DF2": 1.01, "r²SCAN+rVV10": 1.13, "optB88-vdW": 0.99, "RPBE": 0.95}}, {"step": "H2* → H2(g)", "times": "3", "rev-vdW-DF2": [0.4, 0.4, 10.5, 11.1, 11.6], "r²SCAN+rVV10": [0.49, 0.49, 9.5, 10.3, 10.9], "optB88-vdW": [0.35, 0.35, 11.0, 11.6, 11.9], "RPBE": [0.21, 0.21, 12.6, 12.8, 13.0], "log10_prefactor": 14.7}, {"step": "Mo* → Mo(s)", "reaction_energy_eV": {"rev-vdW-DF2": -1.12, "r²SCAN+rVV10": -1.18, "optB88-vdW": -1.03, "RPBE": -0.99}}]}, {"dose": "H2", "sum": "5/2 H2(g) + 5/2 C2* → 5/2 C2H2(g)", "steps": [{"step": "H2(g) → H2*", "times": "5/2", "rev-vdW-DF2": [-0.4, 0.0, 5.8, 5.7, 5.7], "r²SCAN+rVV10": [-0.49, 0.0, 5.8, 5.7, 5.7], "optB88-vdW": [-0.35, 0.0, 5.8, 5.7, 5.7], "RPBE": [-0.21, 0.0, 5.8, 5.7, 5.7]}, {"step": "H2* → 2 H*, with no saddle by assumption", "times": "5/2", "note": "Many starts of H2* fell apart as they relaxed on the learned potential PET-MAD, so the simulation lets it split and rejoin with no saddle, beside any path that has one. DFT didn't test that.", "reaction_energy_eV": {"rev-vdW-DF2": -1.01, "r²SCAN+rVV10": -1.13, "optB88-vdW": -0.99, "RPBE": -0.95}}, {"step": "C2* + H* → CHC*", "times": "5/2", "rev-vdW-DF2": [0.15, 1.15, 1.3, 3.4, 4.9], "r²SCAN+rVV10": [0.21, 1.24, 0.4, 2.6, 4.2], "optB88-vdW": [0.14, 1.19, 0.9, 3.0, 4.6], "RPBE": [0.1, 1.15, 1.3, 3.4, 4.9], "bonds_at_the_saddle": "C–H 1.39 Å", "log10_prefactor": 13.5}, {"step": "CHC* + H* → C2H2*", "times": "5/2", "rev-vdW-DF2": [0.03, 1.1, 2.0, 4.1, 5.5], "r²SCAN+rVV10": [0.08, 1.2, 1.0, 3.2, 4.8], "optB88-vdW": [0.01, 1.11, 1.9, 4.0, 5.4], "RPBE": [-0.01, 1.1, 2.0, 4.1, 5.5], "bonds_at_the_saddle": "C–H 1.69 Å", "log10_prefactor": 13.8}, {"step": "C2H2* → C2H2(g)", "times": "5/2", "rev-vdW-DF2": [4.13, 4.13, -26.5, -18.9, -13.6], "r²SCAN+rVV10": [4.46, 4.46, -30.1, -21.9, -16.1], "optB88-vdW": [3.98, 3.98, -24.9, -17.6, -12.5], "RPBE": [3.41, 3.41, -18.9, -12.6, -8.2], "log10_prefactor": 17.4}]}]}, "competing_reactions": {"fastest_steps_of_each_reactant_and_ligand": {"MoHCp(CO)3*": [{"step": "MoHCp(CO)3* → MoCp(CO)3* + H*", "rev-vdW-DF2": [-1.09, 0.01, 13.0, 13.1, 13.1], "r²SCAN+rVV10": [-1.2, 0.01, 13.0, 13.1, 13.1], "optB88-vdW": [-1.07, 0.01, 13.0, 13.1, 13.1], "RPBE": [-1.14, 0.01, 13.0, 13.1, 13.1], "bonds_at_the_saddle": "Mo–H 2.08 Å", "log10_prefactor": 13.1}, {"step": "MoHCp(CO)3* → MoHCp(CO)2* + CO*", "rev-vdW-DF2": [-0.61, 0.03, 12.3, 12.3, 12.4], "r²SCAN+rVV10": [-0.73, 0.01, 12.5, 12.5, 12.5], "optB88-vdW": [-0.61, 0.02, 12.4, 12.5, 12.5], "RPBE": [-0.77, 0.01, 12.5, 12.5, 12.5], "bonds_at_the_saddle": "Mo–C 2.45 Å", "log10_prefactor": 12.6}, {"step": "MoHCp(CO)3* → MoH(cyclo[CCHCHCHCH])(CO)3* + H*", "rev-vdW-DF2": [-0.04, 1.72, -2.4, 0.5, 2.5], "r²SCAN+rVV10": [-0.1, 1.82, -3.5, -0.4, 1.8], "optB88-vdW": [0.06, 1.82, -3.4, -0.3, 1.8], "RPBE": [0.2, 2.03, -5.7, -2.2, 0.2], "bonds_at_the_saddle": "C–H 1.54 Å", "log10_prefactor": 15.6}, {"step": "MoHCp(CO)3* → MoHCp(CO)3(g)", "rev-vdW-DF2": [5.47, 5.47, -38.0, -27.7, -20.6], "r²SCAN+rVV10": [5.98, 5.98, -43.4, -32.2, -24.4], "optB88-vdW": [5.23, 5.23, -35.4, -25.6, -18.8], "RPBE": [2.89, 2.89, -10.5, -5.0, -1.2], "log10_prefactor": 20.4}], "H2*": [{"step": "H2* → 2 H*", "rev-vdW-DF2": [-1.01, 0.07, 12.9, 12.9, 13.0], "r²SCAN+rVV10": [-1.13, 0.05, 13.0, 13.1, 13.1], "optB88-vdW": [-0.99, 0.09, 12.7, 12.8, 12.8], "RPBE": [-0.95, 0.07, 12.9, 12.9, 12.9], "bonds_at_the_saddle": "H–H 1.02 Å", "log10_prefactor": 13.5}, {"step": "H2* → H2(g)", "values": "as above"}], "(Cp)*": [{"step": "(Cp)* → CHCHCHCHCH*", "values": "as above"}, {"step": "(Cp)* → cyclo[CCHCHCHCH]* + H*", "rev-vdW-DF2": [-0.31, 0.75, 6.2, 7.3, 8.2], "r²SCAN+rVV10": [-0.41, 0.75, 6.2, 7.4, 8.2], "optB88-vdW": [-0.29, 0.8, 5.7, 6.9, 7.8], "RPBE": [-0.27, 0.78, 5.9, 7.1, 8.0], "bonds_at_the_saddle": "C–H 1.51 Å", "log10_prefactor": 14.0}], "CO*": [{"step": "CO* → C* + O*", "rev-vdW-DF2": [-1.73, 0.83, 3.9, 5.4, 6.4], "r²SCAN+rVV10": [-1.88, 0.9, 3.1, 4.7, 5.8], "optB88-vdW": [-1.71, 0.82, 4.0, 5.4, 6.4], "RPBE": [-1.4, 1.03, 1.8, 3.6, 4.9], "bonds_at_the_saddle": "C–O 1.88 Å", "log10_prefactor": 12.7}, {"step": "CO* → CO(g)", "values": "as above"}]}, "the_precursor_alone": {"about": "One dose and purge of the precursor on the clean face at 400 °C, in rev-vdW-DF2's simulation.", "gases_given_off_less_taken_up_per_nm2": {"CO(g)": 8.3, "H2(g)": 7.2, "MoHCp(CO)3(g)": -3.1, "CpH(g)": 0.72, "C2H2(g)": 0.03}, "left_on_each_nm2": {"C2*": 6.2, "O*": 1.1, "C*": 0.82}, "one_of_its_routes": "MoHCp(CO)3(g) → Mo(s) + CpH(g) + 3 CO(g)", "steps": [{"step": "MoHCp(CO)3(g) → MoHCp(CO)3*", "values": "as above"}, {"step": "MoHCp(CO)3* → MoCp(CO)3* + H*, with no saddle by assumption", "values": "as above"}, {"step": "MoCp(CO)3* → MoCp(CO)2* + CO*", "values": "as above"}, {"step": "MoCp(CO)2* + H* → MoHCp(CO)2*", "values": "as above"}, {"step": "MoHCp(CO)2* → MoHCp(CO)* + CO*", "values": "as above"}, {"step": "MoHCp(CO)* → MoH(Cp)* + CO*", "values": "as above"}, {"step": "MoH(Cp)* → Mo(Cp)* + H*", "values": "as above"}, {"step": "Mo(Cp)* → Mo* + (Cp)*", "values": "as above"}, {"step": "(Cp)* + H* → CpH*", "rev-vdW-DF2": [0.68, 0.93, 3.5, 5.2, 6.4], "r²SCAN+rVV10": [0.73, 0.98, 2.9, 4.7, 6.0], "optB88-vdW": [0.66, 0.98, 3.0, 4.7, 6.0], "RPBE": [0.63, 0.95, 3.3, 5.0, 6.2], "bonds_at_the_saddle": "C–H 1.48 Å", "log10_prefactor": 13.3}, {"step": "CpH* → CpH(g)", "rev-vdW-DF2": [2.52, 2.52, -8.9, -4.2, -0.9], "r²SCAN+rVV10": [2.81, 2.81, -12.0, -6.7, -3.1], "optB88-vdW": [2.36, 2.36, -7.2, -2.8, 0.3], "RPBE": [1.12, 1.12, 6.1, 8.1, 9.6], "log10_prefactor": 18.0}, {"step": "CO* → CO(g)", "times": "3", "values": "as above"}, {"step": "Mo* → Mo(s)", "values": "as above"}]}, "by_thermodynamics": {"about": "Each reactant's most favourable overall reaction by itself or with the film, whatever its rate, among the calculated solids and this network's gases, by rev-vdW-DF2's free energy at 300 °C.", "MoHCp(CO)3": {"reaction": "33/2 Mo(s) + MoHCp(CO)3(g) → 8 Mo2C(s) + 3/2 MoO2(s) + 3 H2(g)", "electronic energy, and free energy at 200, 300 and 400 °C with each gas at 1 bar, in eV": {"rev-vdW-DF2": [-9.75, -10.88, -10.96, -11.05], "r²SCAN+rVV10": [-9.44, -10.58, -10.65, -10.75], "optB88-vdW": [-9.63, -10.77, -10.84, -10.93], "RPBE": [-5.79, -6.93, -7.0, -7.09]}, "agreement": "The functionals agree on the sign at 300 °C, where they differ by up to 3.96 eV, or 40% of its mean size."}, "H2": "none"}, "decomposition_in_the_gas": {"method": "Single points in Gaussian bases in our DFT code, on PBE0-D3(BJ) structures, for the single steps that a search with the learned potential OrbMol-v2 found likeliest. Saddles have transition-state theory's rates, and bonds that break without one a ceiling, from rejoining at every collision. The rates are for 10 Pa of the vapour in 100 Pa of N2, and are forward ones alone, so less is lost where the products rejoin. Surfaces, chains and routes of several steps aren't counted, and can be far faster. Against 5 measured rates of silanes' and aluminium alkyls' eliminations at high pressure, the rates were off by a mean factor of 18.1 in ωB97M-V, 19.8 in PBE0-D3(BJ) and 86.0 in r²SCAN-D4. As free-energy barriers, in ωB97M-V, 8 differences between them of over 0.2 eV (0.68 on average) were 29% off, and 100% had the right sign. So ωB97M-V missed our pass mark (tenfold, with differences under 50% off and 85% right in sign). No transition metal's rate was checked, nor the slowing at low pressure. These rates aren't in the simulation.", "MoHCp(CO)3": {"fastest_at_400_°C": "MoHCp(CO)3 → MoHCp(CO)2 + CO", "log10 of a ceiling on the calculated channels' forward rate per second at 200, 300 and 400 °C": {"ωB97M-V": [-4.3, -0.5, 2.2], "PBE0-D3(BJ)": [-7.6, -3.2, -0.1], "r²SCAN-D4": [-8.1, -3.6, -0.4], "ωB97M(2)": [-6.0, -1.8, 1.1], "CCSD(T)": [-5.2, -1.2, 1.6]}}, "H2": {"fastest_at_400_°C": "H2 → 2 H", "log10 of a ceiling on the calculated channels' forward rate per second at 200, 300 and 400 °C": {"ωB97M-V": [-39.8, -31.6, -25.8], "PBE0-D3(BJ)": [-38.0, -30.1, -24.5], "r²SCAN-D4": [-39.4, -31.3, -25.6], "ωB97M(2)": [-39.8, -31.6, -25.8], "CCSD(T)": [-40.2, -31.9, -26.1]}}}}, "simulated_growth": {"about": "Simulated every 25 °C. Growth is the metal's atoms a nm² in the last cycle, and counts from 0.15. It's unlimited, as in chemical vapour deposition, if it's over 30 or if a dose of the precursor by itself still deposits over a quarter as much after 200 to 1,900 s of it, on the shared steps, which lack any traps or routes that this cycle's add. That deposit may then still be changing, by tenfold or more. What one reactant deposits otherwise is named at about that share, and etching is a net loss of the metal. Such rates assume an endless supply of gas. Self-limited growth needn't be saturated, since the cycle may clear the residues that stop a reactant by itself. A window is where growth is self-limited, the metal's share of the deposit is within 9 at.% of the film's, the precursor doesn't go on depositing with its residues, and no foreign solid is named. One is named only if it's favoured at the end of every dose (in unlimited growth, of the precursor's), among the elements and the incomplete set of compounds, nearly all binary, that were calculated. The face also has to hold over one atom a nm² of each of its foreign elements, even if only in whole ligands, so a solid may be favoured within a window too. Of several, the one that gains most for each of its atoms is named, though another may be more stable. Wherever growth passed those tests as self-limited, up to five cycles were also run with the precursor's dose 100 times as long, and likewise with that of any co-reactant with Al or Zn. The precursor's part of a deposit is its metal, and that co-reactant's is all the rest. Unless that part was then under 4.5 atoms a nm², or under 7.5 times the usual growth, whole runs followed with the dose 10 and 100 times as long, and one that swings gives its mean. A rise from one length to the next is steep if each usual dose's length adds over 0.15 atoms a nm², and over a quarter of the usual growth. Growth doesn't count as self-limited where that part passes 45 atoms a nm² (80 for the precursor on a metal, with a co-reactant of Si or B, or with one of Al or Zn where the precursor alone deposits under 0.15) with or after a steep rise, even if it then levels off. Where the hundredfold dose gave under 45, but over 13.5 and over 22.5 times the usual growth, a dose 1,000 times as long was run too, which counts only if its own rise is steep. All those runs start from the clean face, which a longer dose can poison sooner, so a rise can be missed. The amounts are given up to 400 °C, and not for the further runs. All four functionals put every checked deposition from a halide, a carbonyl or RuO4 too far uphill, by about half of its enthalpy's mean size, so a lack of growth, or etching, may be false even where they agree.", "doubt": "The precursor's carbon has no sink in the model's main runs, so any that stays shuts the face, and limits the growth by assumption. A lack of deposition by the precursor alone, or a window's upper end, is therefore no sign that it's stable. In the other limit, if its carbon can also become graphite with no barrier, which may be too easy, the precursor alone first goes on depositing at 250 °C in rev-vdW-DF2. Only bare C atoms and chains become graphite, so any other fragments can jam the face, and delay that by over 100 K.", "rev-vdW-DF2": {"outcomes": {"50 to 125 °C": "no growth of Mo, with solid C favoured", "150 to 400 °C": "no growth of Mo, with solid MoC favoured", "425 to 500 °C": "no growth of Mo, with solid C favoured", "525 to 600 °C": "no growth of Mo, with solid MoC favoured", "625 to 650 °C": "self-limited growth, with solid MoC favoured"}, "°C": [100, 150, 200, 250, 300, 350, 400], "Mo in a cycle": [0, 0.011, 0, 0, 0.011, 0.016, 0.022], "Mo from the precursor alone, with no sink for its carbon": [0, 0, 0.027, 0, 0, 0, 0], "Mo from the precursor alone, if its residues can form solids, and its carbon graphite, with no barrier": [0, 0, 0.021, 0.62, 7.1, 100, 1000], "C left in broken ligands by its first dose": [0, 0.014, 0.25, 3.3, 14, 14, 13], "at_400_°C_where_the_cycles_give_no_growth": {"left_on_each_nm2": {"C2*": 6.5, "C*": 0.86, "O*": 0.25}, "most_limiting_step": "CH2CH* + H* → C2H4*, in the dose and purge of H2. Its barrier on the bare face is 0.91 eV. Made ten times faster both ways, it raises the growth a few cycles later from 0.022 to 0.17, the most of 27 tried that pile up no residue. Over the last 20 of 200 more cycles the mean growth is 0.17 with that haste, and 0.02 without."}}, "r²SCAN+rVV10": {"outcomes": {"50 to 125 °C": "no growth of Mo, with solid C favoured", "150 to 650 °C": "no growth of Mo, with solid MoC favoured"}, "°C": [100, 150, 200, 250, 300, 350, 400], "Mo in a cycle": [0, 0.0066, 0, 0, 0.028, 0.052, 0.057], "Mo from the precursor alone, with no sink for its carbon": [0, 0, 0.0055, 0.027, 0, 0, 0], "Mo from the precursor alone, if its residues can form solids, and its carbon graphite, with no barrier": [0, 0, 0.0053, 0.14, 2.5, 32, 400], "still_changing_in_the_last_cycle": "175 °C", "C left in broken ligands by its first dose": [0, 0, 0.047, 0.86, 11, 14, 13], "at_400_°C_where_the_cycles_give_no_growth": {"left_on_each_nm2": {"C2*": 6.2, "O*": 1.1, "C*": 0.61}, "most_limiting_step": "CH2CH* + H* → C2H4*, in the dose and purge of H2. Its barrier on the bare face is 0.99 eV. Made ten times faster both ways, it raises the growth a few cycles later from 0.057 to 0.33, the most of 27 tried that pile up no residue. Over the last 20 of 200 more cycles the mean growth is 0.33 with that haste, and 0.057 without."}}, "optB88-vdW": {"outcomes": {"50 to 125 °C": "no growth of Mo, with solid C favoured", "150 to 200 °C": "no growth of Mo, with solid MoC favoured", "225 °C": "no growth of Mo, with solid C favoured", "250 to 275 °C": "no growth of Mo, with solid MoC favoured", "300 to 525 °C": "no growth of Mo, with solid C favoured", "550 to 600 °C": "self-limited growth, with solid C favoured", "625 to 650 °C": "self-limited growth, with solid MoC favoured"}, "°C": [100, 150, 200, 250, 300, 350, 400], "Mo in a cycle": [0, 0, 0, 0, 0, 0.0056, 0.0077], "Mo from the precursor alone, with no sink for its carbon": [0, 0, 0.0061, 0, 0, 0, 0], "Mo from the precursor alone, if its residues can form solids, and its carbon graphite, with no barrier": [0, 0, 0.14, 3.4, 30, 79, 420], "still_changing_in_the_last_cycle": "150 °C", "C left in broken ligands by its first dose": [0, 0.023, 0.58, 13, 14, 14, 13], "at_400_°C_where_the_cycles_give_no_growth": {"left_on_each_nm2": {"C2*": 6.6, "C*": 1.0, "O*": 0.061}, "most_limiting_step": "CH2CH* + H* → C2H4*, in the dose and purge of H2. Its barrier on the bare face is 0.92 eV. Made ten times faster both ways, it raises the growth a few cycles later from 0.0074 to 0.058, the most of 28 tried that pile up no residue. Over the last 20 of 200 more cycles the mean growth is 0.058 with that haste, and 0.0065 without."}}, "RPBE": {"outcomes": {"50 to 75 °C": "no growth of Mo, with solid Mo2C favoured", "100 to 225 °C": "no growth of Mo, with solid C favoured", "250 °C": "self-limited growth, with solid C favoured; the precursor by itself deposits more if its residues can form Mo2C", "275 to 300 °C": "self-limited growth, with solid C favoured; the precursor by itself deposits more if its residues can form MoC", "325 to 450 °C": "self-limited growth, with solid C favoured", "475 to 650 °C": "self-limited growth, with solid Mo2C favoured"}, "°C": [100, 150, 200, 250, 300, 350, 400], "Mo in a cycle": [0.069, 0.061, 0.036, 0.93, 0.91, 0.6, 0.54], "Mo from the precursor alone, with no sink for its carbon": [0, 0.011, 0.01, 0, 0, 0, 0], "the same if its residues can form solids": [0, 0.018, 0.018, 0.36, 1.2, 0, 0.0056], "Mo from the precursor alone, if its residues can form solids, and its carbon graphite, with no barrier": [0, 0.35, 10, 170, 1000, 7200, 26000], "still_changing_in_the_last_cycle": "100 to 175 °C", "earlier_cycles_that_did_grow_where_the_last_doesn't,_if_ten_or_more": {"125 °C": 17, "150 °C": 29, "175 °C": 38}, "C left in broken ligands by its first dose": [0, 0.94, 12, 14, 14, 14, 14], "at_225_°C_where_the_cycles_give_no_growth": {"left_on_each_nm2": {"C2*": 6.2, "C*": 1.5}, "most_limiting_step": "MoCp(CO)3* → MoCp(CO)2* + CO*, in the dose and purge of MoHCp(CO)3. Its barrier on the bare face is 0.44 eV. Made ten times faster both ways, it raises the growth a few cycles later from 0.083 to 0.18, the most of 14 tried that pile up no residue. Over the last 20 of 200 more cycles the mean growth is 0.16 with that haste, and 0.083 without."}}, "rev-vdW-DF2, if every adsorbate crowds every other": {"50 to 175 °C": "no growth of Mo, with solid C favoured", "200 to 275 °C": "no growth of Mo, with solid MoC favoured", "300 °C": "no growth of Mo, with solid C favoured", "325 to 400 °C": "no growth of Mo, with solid MoC favoured", "425 to 525 °C": "no growth of Mo, with solid C favoured", "550 to 575 °C": "no growth of Mo, with solid MoC favoured", "600 to 650 °C": "self-limited growth, with solid MoC favoured"}}, "one_simulated_cycle": {"about": "Cycle 3 of rev-vdW-DF2's simulation at 625 °C, on each nm². Only the largest amounts are given.", "doses": [{"dose": "MoHCp(CO)3", "gases_given_off_less_taken_up": {"CO(g)": 0.53, "H2(g)": 0.51, "MoHCp(CO)3(g)": -0.18}, "left_after_its_purge": {"C2*": 6.4, "C*": 1.6}}, {"dose": "H2", "gases_given_off_less_taken_up": {"H2(g)": -0.45, "C2H2(g)": 0.41, "C2H4(g)": 0.012, "CH3(g)": 0.0079}, "left_after_its_purge": {"C2*": 5.6, "C*": 2.2}}]}, "simulated_window_up_to_400_°C": {"rev-vdW-DF2": "none", "r²SCAN+rVV10": "none", "optB88-vdW": "none", "RPBE": "none", "agreement": "No functional has one.", "rev-vdW-DF2, if every adsorbate crowds every other": "none", "self-limited growth, without the window's other conditions": {"rev-vdW-DF2": "none", "r²SCAN+rVV10": "none", "optB88-vdW": "none", "RPBE": "250 to 400 °C"}}}